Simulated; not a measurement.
{"formula": "C14H20O2", "space_group": "P-1", "property": "band gap", "method": {"name": "HSE06, without phonons or spin–orbit coupling, but for the values that name the coupling", "program": "dft", "known_error": "In our tests on crystals of molecules or rare-gas atoms, HSE06's gap was 2 to 4.6 eV narrower than our G₀W₀'s and 3.8 narrower than one measured band gap, though 0.3 above one edge of absorption."}, "notes": ["Coordinates of k are in the reciprocal axes of the conventional cell."], "structure": {"cell": {"a": 4.756, "b": 11.831, "c": 11.608, "alpha": 67.81, "beta": 78.7, "gamma": 87.55}, "sites": [["C", "2i", 0.0322, 0.285, 0.3736], ["C", "2i", 0.0225, 0.5037, 0.7535], ["C", "2i", 0.0864, 0.4086, 0.3452], ["C", "2i", 0.1278, 0.7498, 0.6959], ["C", "2i", 0.1796, 0.5395, 0.8234], ["C", "2i", 0.2069, 0.9419, 0.2906], ["C", "2i", 0.2188, 0.8543, 0.1217], ["C", "2i", 0.2353, 0.6629, 0.796], ["C", "2i", 0.2243, 0.7644, 0.9542], ["C", "2i", 0.2605, 0.4488, 0.4156], ["C", "2i", 0.3725, 0.9645, 0.3798], ["C", "2i", 0.3864, 0.8811, 0.2079], ["C", "2i", 0.3936, 0.7914, 0.04], ["C", "2i", 0.4031, 0.7009, 0.8729], ["H", "2i", 0.0176, 0.592, 0.2263], ["H", "2i", 0.1172, 0.2169, 0.45], ["H", "2i", 0.0139, 0.8845, 0.3444], ["H", "2i", 0.0277, 0.7973, 0.1799], ["H", "2i", 0.1316, 1.0287, 0.2295], ["H", "2i", 0.0329, 0.7077, 1.0115], ["H", "2i", 0.1389, 0.9399, 0.0603], ["H", "2i", 0.1459, 0.8499, 0.8923], ["H", "2i", 0.1698, 0.8461, 0.6721], ["H", "2i", 0.2638, 0.471, 0.9001], ["H", "2i", 0.2453, 1.0101, 0.4378], ["H", "2i", 0.4151, 0.1517, 0.0181], ["H", "2i", 0.4182, 0.2373, 0.1902], ["H", "2i", 0.4915, 0.3957, 0.5429], ["H", "2i", 0.5012, 0.3797, 0.0659], ["H", "2i", 0.4434, 0.8786, 0.4436], ["H", "2i", 0.4242, 0.0603, 0.8495], ["H", "2i", 0.5279, 0.2942, 0.8979], ["H", "2i", 0.5638, 0.0222, 0.3257], ["H", "2i", 0.5327, 0.2044, 0.7314], ["O", "2i", 0.3049, 0.5582, 0.3919], ["O", "2i", 0.3646, 0.3603, 0.5031]], "relaxed_in": "r²SCAN+rVV10", "starting_structure": "a measured one from the Crystallography Open Database"}, "values": {"band_gap_eV": 4.42, "gap_type": "direct", "valence_top_at": "zone-boundary point k = (0.5, 0.5, 0.5)", "conduction_bottom_at": "zone-boundary point k = (0.5, 0.5, 0.5)", "least_direct_gap_eV": 4.42, "band_gap_with_spin_orbit_eV": 4.42}, "ground_state": {"method": "r²SCAN+rVV10", "program": "dft", "energy_above_hull_meV_per_atom": 87, "band_gap_eV": 3.67, "magnetic_order": "none"}, "notes_on_the_results": {"notes": ["Spin–orbit coupling doesn't change the gap in r²SCAN on this structure, and so is taken not to change HSE06's.", "The remaining notes are on the crystal's structure and ground state.", "Its volume ends 10% smaller than in the measured structure from which it began. The calculation leaves out thermal and zero-point expansion."]}, "run_times": {"this_property": ["HSE06 single point with band energies (72 atoms, 12 k-points, bands at 4 k-points): 49 s on 32 vCPUs (Intel Xeon).", "r²SCAN single point, 2 runs (72 atoms): 10 s (72 k-points) and 17 s (20 k-points) on 16 vCPUs.", "r²SCAN single point with band energies, 3 runs (72 atoms, 20 k-points): from 25 s (bands at 15 k-points) to 65 s (bands at 81 k-points) on 16 vCPUs (Intel Xeon), summing to 2.0 min.", "r²SCAN+SOC single point with band energies (72 atoms, 20 k-points, with a search for the band edges over many further k-points): 20 s on 16 vCPUs (AMD EPYC).", "Together these used 71 vCPU-minutes.", "Of these, the runs added for a study of the band edges with spin–orbit coupling (methods run: r²SCAN, r²SCAN+SOC) used 45 vCPU-minutes.", "A calculation may also rest on runs that weren't added for it."]}}